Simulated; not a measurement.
{"fragment": "cyclo[CH(CH3)CH2CH2CH2CH2]", "formula": "C6H12", "face": "Rh(211)", "about": "Part of a network of reactions for the thermal atomic layer deposition of Rh on itself. The slab was cut from the crystal at rev-vdW-DF2's lattice (a = 3.811 Å), and is 8.4 Å thick, with its lowest 50% of atoms held. It has (111) terraces three atoms wide, between (100) steps. In rev-vdW-DF2's tests of this slab with Cl, CO and an adatom, a finer k-mesh than the energies' moved an energy of adsorption by up to 0.02 eV (1.3%), a wider cell (where the site was the same) by 0.006 eV (0.4%), and more held layers by 0.03 eV (1.7%), where the percentages are of those energies' mean size. The clean slab has no moment in rev-vdW-DF2, but r²SCAN+rVV10 has a magnetic state that is 2 meV an atom lower, which isn't used.", "method": "Plane-wave PAW DFT. rev-vdW-DF2 made the structures and vibrations, from starts that learned potentials proposed, and r²SCAN+rVV10, optB88-vdW and RPBE are single points on those structures. optB88-vdW is close kin to rev-vdW-DF2, so their agreement shows little, and RPBE has no dispersion, so it binds large fragments too weakly. A star marks what is adsorbed. Each fragment is alone in its cell on a clean face, where a film that grows is crowded and rough. Energies are electronic, with no zero-point energy unless they say so. The slab is Rh72, with its lowest 36 atoms held, in a cell of 1.07 nm² by 25 Å, with a dipole correction. Its k-mesh is 2×2 shifted for structures and 3×3 for energies, which are extrapolated from a Gaussian smearing of 0.2 eV. Each energy had a search for lower electronic states. rev-vdW-DF2's also tested for a magnet, and the other methods have spin only where it found one. Free molecules and solids were relaxed in rev-vdW-DF2 too, in cells and meshes of their own, and each method has one cutoff for them and the slab. Atoms count as bonded within 1.22 times the sum of their covalent radii plus 0.1 Å, and hollows of different stacking aren't told apart. Wavenumbers are with the slab held still, so by the reduced mass the stretch of a bond to one of its atoms is too low, by up to about half where that atom is much the lighter.", "search": "The learned potential PET-MAD relaxed 112 starts, which were made by docking it at random sites. It then tried 96 changes to the lowest. Another learned potential relaxed 144 more starts. DFT relaxed 5 of the proposed structures.", "known_errors": ["Against 9 binding energies of H, O and small molecules on Ru, Rh and Ir, derived from measurements, the mean absolute error was 0.33 eV (29% of the mean size) in rev-vdW-DF2, 0.49 (43%) in r²SCAN+rVV10, 0.33 (29%) in optB88-vdW and 0.29 (25%) in RPBE. In rev-vdW-DF2, all of them were too strong. RPBE's error is mostly that of NH₃ and two alkanes, which it binds too weakly or not at all. In rev-vdW-DF2, 7 differences between them of over 0.2 eV (0.61 on average) were 25% off, and 100% had the right sign. So rev-vdW-DF2 missed our pass mark (0.2 eV and 25%, with differences under 50% off and 85% right in sign). Trends between faces are barely tested. No measured case had a halogen, a precursor or a large ligand, or was on Mo or a compound.", "A random 75 early fragments were searched again, about three times as hard and from another seed. In rev-vdW-DF2 that found a state over 0.1 eV lower (3% of a mean formation energy) in 6 of them, by at most 0.8 eV. The larger ones among them had had about 50 to 65 starts on PET-MAD, where later ones have 112."], "adsorption_energy_eV": {"reaction": "cyclo[CH(CH3)CH2CH2CH2CH2](g) → cyclo[CH(CH3)CH2CH2CH2CH2]*", "rev-vdW-DF2": -0.84, "r²SCAN+rVV10": -1.08, "optB88-vdW": -0.95, "RPBE": 0.34, "range": "1.42 eV, 177% of their mean size (0.24 eV without RPBE)", "signs": "differ, but only by RPBE's"}, "formation_energy_eV": {"reaction": "6 CH4(g) → cyclo[CH(CH3)CH2CH2CH2CH2]* + 6 H2(g)", "rev-vdW-DF2": 3.16, "r²SCAN+rVV10": 3.47, "optB88-vdW": 3.08, "RPBE": 5.19, "range": "2.11 eV, 57% of their mean size (0.39 eV without RPBE)", "signs": "agree"}, "desorption": {"about": "Whole, by detailed balance with an ideal gas, assuming that every collision sticks with no barrier, on 15 sites a nm². It may react sooner. The adsorbate's atoms vibrate harmonically on a rigid slab, with imaginary modes and those under 50 cm⁻¹ raised to that, which understates the entropy of what is loosely bound.", "°C": [200, 300, 400], "rev-vdW-DF2_zero_point_change_on_adsorbing_eV": -0.09, "free_energy_of_adsorption_at_10_Pa_eV": {"rev-vdW-DF2": [0.36, 0.62, 0.88], "r²SCAN+rVV10": [0.12, 0.38, 0.64], "optB88-vdW": [0.26, 0.52, 0.77]}, "log10_rate_constant_per_s": {"rev-vdW-DF2": [7.8, 9.3, 10.4], "r²SCAN+rVV10": [5.2, 7.3, 8.6], "optB88-vdW": [6.7, 8.5, 9.7], "range": [2.6, 2.0, 1.8]}, "unbound_at_this_structure_or_too_weakly_bound_for_a_rate_in": ["RPBE"]}, "in_rev-vdW-DF2": {"bonded": "no bond to the slab", "bonds_to_the_slab_Å": "none, and the nearest contact is 2.11 Å", "own_bonds_Å": {"C1–C5": 1.52, "C5–C7": 1.53, "C7–C10": 1.54, "C10–C13": 1.55, "C5–C16": 1.53, "C13–C16": 1.54}, "bader_charge_e": 0.03, "bader_charges_e": {"C1": 0.01, "C5": 0.05, "C7": 0.03, "C10": 0.03, "C13": 0.03, "C16": 0.03}, "work_function_eV": {"clean": 5.15, "with_it": 4.47}, "largest_move_of_a_slab_atom_Å": 0.02, "wavenumbers_cm-1": "26 41 59 93 94 124 191 209 240 300 422 518 610 688 778 829 875 887 892 918 964 970 1013 1078 1108 1136 1148 1162 1168 1232 1238 1244 1250 1269 1312 1337 1369 1380 1410 1414 1418 1432 2562 2605 2618 2861 2906 2914 2918 2963 2963 2969 2983 2997", "poses_and_their_eV_above_it_on_the_structures_mesh": [["no bond to the slab", 0.0], ["no bond to the slab", 0.02]], "structure_Å": "C1 0.00 0.00 2.65; H2 -0.15 -0.19 3.72; H3 -0.99 0.20 2.19; H4 0.40 -0.93 2.19; C5 0.94 1.17 2.43; H6 1.06 1.31 1.31; C7 0.48 2.51 3.01; H8 -0.35 2.95 2.44; H9 0.14 2.35 4.04; C10 1.74 3.39 3.00; H11 1.77 4.11 3.83; H12 1.76 4.02 2.07; C13 2.95 2.42 3.00; H14 3.56 2.56 2.07; H15 3.65 2.60 3.83; C16 2.35 1.00 3.01; H17 2.96 0.27 2.45; H18 2.26 0.63 4.05"}, "run_times": ["a search for a fragment's poses with the learned potential PET-MAD (90 atoms): 1,029 s on 16 vCPUs (Intel Xeon).", "relaxations with a learned potential, and not DFT (90 atoms): 40 s on one shared H100.", "rev-vdW-DF2 relaxation of a slab, 6 runs (72 to 90 atoms): 34 to 1,371 s each on 16 vCPUs (AMD EPYC, Intel Xeon).", "rev-vdW-DF2 single point on a slab, with a search for lower electronic states, 3 runs (72 to 90 atoms): 25 to 446 s each on 16 vCPUs (AMD EPYC).", "r²SCAN+rVV10 single point on a slab, with a search for lower electronic states, 2 runs (72 to 90 atoms): 122 to 169 s each on 16 vCPUs (AMD EPYC).", "optB88-vdW single point on a slab, with a search for lower electronic states, 2 runs (72 to 90 atoms): 38 to 134 s each on 16 vCPUs (AMD EPYC, Intel Xeon).", "RPBE single point on a slab, with a search for lower electronic states, 2 runs (72 to 90 atoms): 29 to 54 s each on 16 vCPUs (AMD EPYC).", "rev-vdW-DF2 force constants of an adsorbate by finite differences in the DFT code, 3 runs (90 atoms): 844 to 1,537 s each on 16 vCPUs (Intel Xeon)."]}